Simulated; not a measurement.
{"material": "amorphous Sb₃₆Ge₃₁Se₃₃", "family": "selector and phase-change alloys", "design": {"base": "Sb", "second": "Ge", "second_percent": 31, "third": "Se", "third_percent": 33, "fourth": null, "fourth_percent": 0}, "nominal_atomic_percent": {"Ge": 31.0, "Sb": 36.0, "Se": 33.0}, "method": "One cell of this glass, which learned potentials quenched from the melt and DFT then relaxed. One cell's values scatter about the glass's. The melts were cooled under a load, which was chosen to bring six trial glasses near their measured densities. So fast a quench leaves more disorder than a real glass has, and the composition may really crystallise or unmix. VASP then calculated the cells in r²SCAN+rVV10 at one k-point, without spin. A cell counts as relaxed if no force is over 0.15 eV/Å. A learned potential proposes how the ions follow a strain or a field, and directions in which it slides are pinned. That can leave one cell's modulus a fifth too high. The moduli are Voigt's averages, an upper bound. Neighbours are counted within 0.4 Å of the sum of their covalent radii but not across four-membered rings, and their means are over the atoms. The mean bond length averages each kind of bond's median. The formation energy is from the elements' crystals and molecules, whose runs had their own cutoff and k-meshes, with no correction. The electrons' responses are plain r²SCAN's. The spectrum is of independent electrons on a finer mesh, with the empty bands raised by HSE06's shift. Tauc's line is fitted where α is 100,000 to 400,000 per cm. The index is at 1550 nm, from that spectrum alone. The index leaves out the defects' absorption, below the Tauc gap or under 0.25 eV in r²SCAN. A nearly gapless cell's index can be a fifth from the others'.", "check_against_measurements": {"summary": "Against measurements on chalcogenide films and glasses, this method's mean error, and its root-mean-square error in a change, were: density 3% low and 4% (32 cases, and 1 with no value); Young's modulus 14% low and 20% (32 cases); index 7% high and 11% (18 cases); dielectric constant κ 4% high and 24% (8 cases, and 2 with no value); Tauc gap 22% low and 29% (27 cases). Over amorphous materials of all sorts, they were 1% high and 2% for 50 bond lengths, and 1% high and 13% for 53 coordination numbers. Between like materials the Tauc gap did no better than predicting no change. There were too few cases to judge dielectric constant κ. No formation energy or thermal conductivity was compared.", "properties": {"density": {"bar": "met", "least_change_taken_as_resolved": "10%"}, "Young's modulus": {"bar": "missed, with an error in a change of 20%, against a bar of 13% and 44% for predicting no change", "least_change_taken_as_resolved": "22%"}, "refractive index": {"bar": "missed, with an error in a change of 11%, against a bar of 3.5% and 22% for predicting no change", "least_change_taken_as_resolved": "13%"}, "mean bond length": {"bar": "missed, with an error in a change of 2.7% among films, against a bar of 2% and 22% for predicting no change", "least_change_taken_as_resolved": "4%"}, "mean coordination number": {"bar": "missed, with an error in a change of 13% (15% among films), against a bar of 10% and 69% for predicting no change", "least_change_taken_as_resolved": "17%"}}, "failed": {"Tauc gap, between like materials": "an error in a change of 29%, against a bar of 9% and 24% for predicting no change"}}, "atoms_in_the_cell": {"Ge": 31, "Sb": 36, "Se": 33}, "density_g_per_cm3": 5.321, "youngs_modulus_gpa": 31.433, "mean_coordination": 3.1, "mean_bond_length_angstrom": 2.627, "formation_energy_ev_per_atom": -0.022, "refractive_index": 4.635, "tauc_gap_ev": 0.375, "bulk_modulus_gpa": 24.083, "shear_modulus_gpa": 12.255, "hse06_gap_between_levels_at_gamma_ev": 0.622, "failures": ["It gave no response to a field. Its ε∞ was very uneven or far too large, as a level in the gap can make it, and is left out."], "structure_from_the_learned_potential": {"cubic_cell_side_angstrom": 14.104, "positions_angstrom": {"Ge": [[6.381, 0.633, 4.434], [4.002, 12.535, 2.457], [3.857, 7.531, 12.869], [1.097, 9.964, 2.592], [0.515, 12.309, 6.599], [0.143, 10.008, 5.808], [9.629, 10.679, 10.271], [6.093, 11.62, 1.41], [10.684, 5.58, 5.081], [12.851, 2.719, 0.57], [3.776, 11.367, 4.657], [9.31, 9.136, 6.268], [10.098, 5.463, 13.418], [1.095, 5.45, 12.025], [10.081, 7.487, 9.839], [1.871, 11.929, 1.373], [5.111, 2.646, 7.742], [2.243, 9.497, 4.701], [13.278, 4.184, 9.654], [6.732, 6.183, 0.199], [8.633, 3.624, 7.641], [2.981, 2.296, 9.04], [10.861, 4.174, 8.721], [4.15, 3.561, 12.491], [13.17, 1.392, 7.5], [5.35, 8.665, 9.225], [10.633, 11.085, 0.852], [6.029, 11.066, 5.559], [6.398, 0.646, 6.85], [4.37, 5.476, 0.03], [8.718, 14.057, 9.396]], "Sb": [[6.368, 2.191, 11.646], [12.039, 2.583, 3.095], [1.472, 2.34, 6.79], [2.663, 1.959, 14.062], [0.628, 4.573, 0.553], [2.753, 6.926, 4.406], [0.003, 0.613, 13.583], [7.443, 12.367, 3.759], [0.686, 5.016, 7.375], [9.773, 0.818, 2.59], [1.64, 3.532, 3.094], [5.431, 2.236, 1.445], [3.903, 11.924, 8.885], [12.47, 0.401, 9.955], [7.694, 2.678, 3.361], [0.718, 9.754, 9.535], [0.119, 5.778, 4.29], [7.431, 8.241, 12.687], [6.564, 12.257, 7.853], [12.802, 9.56, 3.63], [3.517, 5.974, 7.055], [4.383, 0.424, 10.294], [7.841, 8.814, 2.918], [9.282, 1.327, 13.947], [3.708, 13.673, 12.885], [6.495, 0.191, 13.772], [3.947, 0.88, 3.458], [2.063, 11.32, 12.889], [9.673, 11.87, 5.418], [11.488, 12.064, 3.205], [13.361, 6.88, 1.661], [13.388, 11.988, 12.308], [10.361, 12.9, 13.003], [5.086, 9.832, 13.475], [4.185, 4.877, 2.643], [3.053, 4.636, 10.28]], "Se": [[10.13, 7.89, 4.244], [8.282, 9.006, 9.203], [8.747, 1.208, 7.063], [10.218, 1.65, 10.372], [11.312, 9.157, 11.066], [1.608, 8.029, 1.321], [10.822, 4.797, 2.652], [5.444, 6.935, 11.089], [6.638, 4.071, 8.909], [12.803, 10.308, 0.089], [10.489, 12.3, 8.778], [2.937, 9.182, 8.246], [0.348, 13.696, 1.868], [5.382, 10.632, 10.753], [5.211, 9.326, 2.129], [7.382, 6.295, 2.504], [11.041, 6.54, 7.878], [11.754, 3.099, 6.592], [6.791, 8.81, 5.72], [12.924, 13.765, 5.828], [0.526, 12.352, 8.981], [13.0, 5.944, 11.244], [0.037, 2.23, 10.92], [9.238, 5.617, 10.983], [7.942, 4.204, 13.732], [4.5, 3.867, 5.773], [13.356, 8.833, 7.633], [2.791, 13.056, 6.147], [11.235, 3.216, 13.033], [1.706, 7.783, 11.932], [8.314, 4.825, 5.621], [9.368, 9.025, 0.606], [8.274, 11.856, 11.88]]}}, "structure_relaxed_by_dft": {"cubic_cell_side_angstrom": 14.234, "positions_angstrom": {"Ge": [[6.418, 0.668, 4.425], [4.008, 12.622, 2.655], [3.845, 7.612, 12.98], [1.062, 10.063, 2.744], [0.562, 12.478, 6.765], [0.117, 10.192, 5.953], [9.851, 10.725, 10.411], [6.065, 11.766, 1.526], [10.621, 5.526, 5.127], [12.833, 2.656, 0.625], [3.765, 11.393, 4.812], [9.405, 9.209, 6.316], [10.159, 5.454, 13.531], [1.214, 5.377, 12.083], [10.202, 7.499, 9.961], [1.872, 12.049, 1.557], [5.233, 2.632, 7.732], [2.202, 9.51, 4.852], [13.539, 4.116, 9.716], [6.784, 6.31, 0.222], [8.766, 3.578, 7.748], [3.08, 2.374, 8.998], [11.06, 4.165, 8.728], [4.382, 3.665, 12.37], [13.377, 1.52, 7.575], [5.386, 8.762, 9.351], [10.66, 11.283, 0.9], [6.083, 11.19, 5.614], [6.493, 0.649, 6.851], [4.457, 5.515, 14.112], [8.881, 14.087, 9.457]], "Sb": [[6.413, 1.937, 11.575], [12.012, 2.499, 3.17], [1.544, 2.408, 6.792], [2.836, 2.232, 14.075], [0.182, 4.814, 0.497], [3.065, 7.061, 4.26], [0.101, 0.608, 13.887], [7.53, 12.502, 3.801], [0.908, 5.183, 7.396], [9.709, 0.867, 2.519], [1.589, 3.519, 2.639], [5.368, 2.036, 1.323], [3.914, 11.979, 8.931], [12.677, 0.456, 10.049], [7.665, 2.791, 3.288], [0.745, 9.855, 9.641], [0.501, 5.7, 4.358], [7.437, 8.378, 12.836], [6.61, 12.405, 7.923], [12.872, 9.837, 3.76], [3.722, 6.024, 6.975], [4.336, 0.395, 10.249], [7.96, 8.91, 2.955], [9.188, 1.376, 13.961], [3.482, 13.909, 12.846], [6.26, 14.013, 13.539], [3.929, 0.889, 3.522], [2.051, 11.452, 13.198], [9.748, 11.935, 5.487], [11.538, 12.32, 3.277], [13.295, 6.976, 2.064], [13.462, 12.338, 12.499], [10.434, 13.108, 13.121], [5.052, 9.891, 13.728], [4.209, 4.653, 2.373], [3.268, 4.764, 10.152]], "Se": [[10.135, 7.863, 4.285], [8.453, 9.091, 9.337], [8.866, 1.153, 7.126], [10.369, 1.594, 10.391], [11.48, 9.137, 11.211], [1.355, 8.13, 1.361], [10.929, 4.798, 2.714], [5.528, 7.053, 11.233], [6.724, 4.069, 8.956], [12.892, 10.627, 0.153], [10.675, 12.322, 8.852], [2.938, 9.267, 8.308], [0.372, 13.851, 2.07], [5.357, 10.724, 10.857], [5.131, 9.451, 2.177], [7.349, 6.42, 2.549], [11.061, 6.572, 7.946], [11.973, 3.227, 6.573], [6.877, 8.932, 5.748], [13.157, 13.965, 5.923], [0.586, 12.501, 9.164], [13.182, 5.864, 11.329], [0.103, 2.188, 11.139], [9.195, 5.751, 11.186], [7.988, 4.306, 13.915], [4.614, 3.864, 5.747], [13.375, 9.058, 7.782], [2.884, 13.157, 6.304], [11.165, 3.025, 13.186], [1.693, 7.789, 12.068], [8.31, 4.567, 5.569], [9.552, 9.128, 0.656], [8.417, 11.943, 11.963]]}}, "run_times": ["melt and quench on a learned NEP in LAMMPS, and an anneal on PET-MAD-S 1.6, 6 runs (100 atoms): 1,100 to 1,967 s each on 4 vCPUs (AMD EPYC).", "r²SCAN+rVV10 relaxation in VASP, 6 runs (100 atoms): 570 to 1,295 s each on 16 vCPUs (AMD EPYC, Intel Xeon).", "r²SCAN response to a field in VASP, 2 runs (100 atoms): 2,264 to 4,000 s each on 16 vCPUs (AMD EPYC, Intel Xeon).", "r²SCAN+rVV10 elastic constants in VASP, 6 runs (100 atoms): 574 to 1,342 s each on 16 vCPUs (AMD EPYC, Intel Xeon).", "HSE06 levels in VASP, 4 runs (100 atoms): 155 to 228 s each on 16 vCPUs (AMD EPYC).", "r²SCAN optical spectrum in VASP, 4 runs (100 atoms): 380 to 701 s each on 16 vCPUs (AMD EPYC, Intel Xeon).", "r²SCAN+rVV10 force constants in VASP (100 atoms): 498 s on 16 vCPUs (AMD EPYC).", "r²SCAN response to a field in VASP, with no result, 2 runs: 80 to 81 s each on 16 vCPUs (AMD EPYC, Intel Xeon)."]}